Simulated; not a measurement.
{"material": "amorphous Si₅₀Al₃₇Mg₁₃ oxide", "nominal_atomic_percent": {"Al": 13.78, "Mg": 4.84, "O": 62.76, "Si": 18.62}, "how_its_cells_were_made": "The learned potential PET-MAD-S 1.6 cooled 6 melts of about 102 atoms (starting temperature 4000 to 4300 K) at 88 to 94 K/ps, with its pressure corrected to DFT's, to 45% of their starting temperature, and then to 300 K in a few ps. VASP, in r²SCAN+rVV10 without spin, then relaxed each glass's atoms and volume at 0 K. Springs kept the hot anions from pairing. So fast a quench leaves more disorder than a real glass has, and the composition may really crystallise or unmix.", "cells": 6, "density": {"method": "The volume that VASP's r²SCAN+rVV10 gave after the learned potential's quench.", "known_error": "It was 4% from the measured density (root mean square) in 45 oxide glasses and dense films.", "g_per_cm3": 2.59}, "thermal_conductivity": {"method": "Calculated by the harmonic theory of Allen and Feldman, in r²SCAN+rVV10 without spin, by our plane-wave PAW DFT code. That relaxed each cell's atoms again at its volume, to 0.003 eV/Å, and found its force constants by perturbation theory, at 500 eV and Γ. They were interpolated to 4×4×4 wavevectors, with the long-ranged forces of the Born charges. A mode's diffusivity sums its couplings to the others by the heat flux, and we gave that sum's delta function a Gaussian's standard deviation of 1.4 meV, which is four spacings of the lower half of the modes. The modes have Bose–Einstein statistics, and the structure is frozen at every temperature. Anharmonicity, the long free paths of sound waves, any electrons' heat and a film's interfaces are left out.", "known_error": "It usually reads low, and it failed its check on films. For about 55 bulk oxide glasses at room temperature, it gave a median 0.8 of the measured value, and 0.65 to 1.1 for eight in ten. About a quarter of those were measured as diffusivities, which we multiplied by our own heat capacities. For 19 oxide and nitride films the median was 0.8 too, but that range was 0.5 to 1.6, and it predicted the changes between one laboratory's films no better than assuming none. In–Zn and In–Ga–Zn oxides read 0.45 to 0.75, and no oxide of Hf or Zr could be checked. Other temperatures are nearly unchecked, and the cold values can be much lower still, as Si₃N₄'s was at 100 K.", "numerical_tests": "In tests on three to fourteen oxide cells each, other k-points, a higher cutoff or HSE06 moved the value at 300 K by under 2%. Twice the atoms moved Al₂O₃'s by 2%, and SiO₂'s by −1 ± 8%. VASP's force constants, with our own sum, agreed within 3% in two cells.", "cautions": ["Some of these results are doubtful; see the notes after them."], "at_300_k_w_per_m_k": 1.04, "its_standard_error_over_the_cells": 0.03, "by_cell_at_300_k_w_per_m_k": {"1": 1.06, "2": 0.995, "3": 1.12, "4": 1.1, "5": 1.05, "6": 0.894}, "thermal_diffusivity_at_300_k_mm2_per_s": 0.519, "by_temperature_w_per_m_k": {"100 K": 0.484, "150 K": 0.698, "200 K": 0.849, "250 K": 0.957, "300 K": 1.04, "400 K": 1.14, "500 K": 1.21, "600 K": 1.25}, "notes_on_the_results": {"cautions": ["In cell 6, some interpolated modes away from Γ are imaginary, and are left out."]}}, "minimum_thermal_conductivity": {"method": "Cahill and Pohl's formula, for comparison, with the speeds of sound from Voigt's averages of VASP's r²SCAN+rVV10 elastic constants. For those a learned potential proposed how the ions follow a strain.", "known_error": "For about 75 oxides and nitrides, the value at 300 K was a median 1.0 times the measured one, and 0.7 to 1.6 for eight in ten. Such cells' Young's moduli average about a fifth under the measured ones, so the speeds are probably a tenth low.", "longitudinal_and_transverse_speeds_km_per_s": [6.47, 3.69], "at_300_k_w_per_m_k": 1.2, "at_high_temperature_w_per_m_k": 1.4}, "thermodynamics": {"method": "Our harmonic sums over the same r²SCAN+rVV10 modes of our DFT code, at constant volume.", "known_error": "They weren't checked against measurements. They leave out anharmonicity, expansion, the glass transition and the configurational entropy.", "heat_capacity_j_per_g_k": {"100 K": 0.263, "150 K": 0.427, "200 K": 0.565, "250 K": 0.679, "300 K": 0.772, "400 K": 0.909, "500 K": 0.998, "600 K": 1.06}, "vibrational_entropy_at_300_k_j_per_k_and_mole_of_atoms": 14.3, "zero_point_energy_mev_per_atom": 96.6}, "vibrations": {"method": "Our sums over the same harmonic r²SCAN+rVV10 modes and Allen–Feldman diffusivities of our DFT code, with the cells pooled. A participation ratio is 1 where all atoms share a mode's energy equally.", "known_error": "They weren't checked against measurements. In four cells of various glasses, VASP's wavenumbers agreed within about 5 cm⁻¹ (root mean square). So small a cell describes the lowest band poorly, and overstates a localised mode's participation ratio.", "columns": ["per cent of the modes", "their mean diffusivity in mm²/s", "per cent of the conductivity at 300 K", "their mean participation ratio at Γ", "per cent of the infrared intensity at Γ, by the Born charges of every cell"], "by_wavenumber_per_cm": {"0 to 100": [4.6, 1.002, 14.1, 0.43, 0.3], "100 to 200": [12.3, 0.736, 26.8, 0.49, 1.3], "200 to 300": [13.7, 0.593, 22.3, 0.46, 3.0], "300 to 400": [13.9, 0.475, 16.3, 0.48, 7.2], "400 to 500": [11.3, 0.369, 8.9, 0.45, 9.8], "500 to 600": [8.1, 0.312, 4.6, 0.38, 6.9], "600 to 700": [7.5, 0.286, 3.1, 0.32, 7.4], "700 to 800": [6.9, 0.233, 1.9, 0.26, 9.4], "800 to 900": [4.8, 0.139, 0.6, 0.14, 10.4], "900 to 1000": [4.9, 0.125, 0.4, 0.11, 13.0], "1000 to 1100": [6.3, 0.176, 0.6, 0.15, 17.9], "1100 to 1200": [4.7, 0.232, 0.4, 0.12, 11.3], "1200 to 1300": [1.0, 0.157, 0.0, 0.05, 2.1]}}, "dielectric_response": {"method": "Perturbation theory in r²SCAN+rVV10 by our DFT code, on a shifted 2×2×2 mesh, with the ions' part from the harmonic modes at Γ. One soft mode can dominate that part in a cell, so these are medians over every cell.", "known_error": "These weren't themselves checked against measurements. In 356 oxide cells both constants were a median 2% above those of a method in VASP, whose static constant erred by about 25% against measured oxides. That one was 1.6 to 1.8 times too high for five of nine films with much La or Zr, and only 0.4 to 0.6 of the four highest measured constants, those of Nb₂O₅, SrTa₂O₆, LaLuO₃ and a bismuth borate.", "electronic_dielectric_constant": 2.45, "static_dielectric_constant": 5.7, "mean_born_charges_e": {"Al": 2.69, "Mg": 2.04, "O": -1.69, "Si": 3.15}}, "run_times": ["r²SCAN+rVV10 relaxation, perturbation theory with a field and Allen–Feldman sums in our DFT code, 6 runs (102 atoms): 376 to 429 s each on 16 vCPUs (AMD EPYC)."]}